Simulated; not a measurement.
{"formula": "Ni2FeTaO6", "space_group": "R3", "property": "lattice thermal conductivity", "of": {"temperature_K": 600}, "method": {"name": "the phonons' Boltzmann equation with three-phonon, four-phonon and isotope scattering but none by spins, and wave-like tunnelling between branches, on forces from r²SCAN+U", "program": "The DFT code, phono3py 4.13 and FourPhonon 1.3, with our own scripts for the force constants", "known_error": "In our test of r²SCAN near 300 K on 7 crystals with such strongly damped phonons, it was typically a factor of 1.4 from the measured value, and mostly too low. None of those was a metal or a magnet, or held hydrogen."}, "notes": ["The crystal is taken as perfectly ordered, and any mixing of its elements on one kind of site, as in a solid solution, would usually lower the conductivity, and greatly if their masses differ widely.", "The conductivity is a mean over directions, for the perfect lattice as it is at 0 K, whether or not that survives to this temperature.", "The force constants were fitted to the forces in 70 randomly displaced supercells, with Born charges found by perturbation theory with PBEsol+U, on the crystal as relaxed in that, with a U of 3.5 eV on Fe and 6.2 eV on Ni.", "The forces are those of the antiferromagnetic state that was calculated, at 0 K. Heat that the spins carry is left out, and so is their scattering of phonons. That scattering would lower the lattice's part, above all where the spins are disordered. In our test at 300 K, MnF₂, MnO and MnTe, and NiO and Fe₂O₃ with a U, came out at 0.7 to 1.4 times their measured conductivities, but Cr₂O₃ at 3.4 times.", "The strongest bonds set the cubic forces' share, which says little of a loosely held atom.", "The carriers' medians are weighted by the heat that each mode carries, and that of the free path needn't be the product of the other two. These medians follow whichever modes still carry the heat, so more scattering can raise them.", "Branches are counted from the lowest at each wavevector.", "The phonons' mesh has 1,089 wavevectors, and a listed mode's share of the heat is that of all its equivalent wavevectors together. The modes nearest Γ also stand for the longer waves that the mesh misses, so their shares, and those of the lowest frequencies, depend on the mesh.", "Tunnelling between branches is in the conductivity, and is left out of the shares of the heat and of the medians.", "An element's sites are numbered in the order in which the structure lists them.", "The heat capacity and the diffusivity too are the vibrations' alone.", "Wavevectors q are in the reciprocal axes of the conventional cell.", "The values leave out spin–orbit coupling.", "The remaining notes are on the crystal's structure and ground state.", "In our tests on oxides, the gap in r²SCAN with a U missed measured ones by 0.5 eV on average, and was about as often too wide as too narrow.", "r²SCAN+U can choose the wrong magnetic order, or give one to a crystal that really has none."], "caution": "Some of these results are doubtful; see the notes after them.", "values": {"conductivity_W_per_m_K": 4.0, "conductivity_by_axis_W_per_m_K": {"a": 4.0, "b": 4.0, "c": 4.0}, "isotopically_pure_conductivity_W_per_m_K": 4.0, "conductivity_in_100_nm_grains_W_per_m_K": 2.9, "conductivity_by_axis_within_one_100_nm_grain_W_per_m_K": {"a": 3.0, "b": 3.0, "c": 2.8}, "frequency_below_which_heat_is_carried_in_100_nm_grains_cm-1": {"50%": 78, "90%": 208}, "percent_of_heat_by_the_lowest_three_branches_in_100_nm_grains": 82, "lattice_thermal_diffusivity_mm2_per_s": 1.1, "isochoric_heat_capacity_MJ_per_m3_K": 3.68, "heat_carriers": {"median_free_path_nm": 32, "median_speed_km_per_s": 3.3, "median_lifetime_ps": 6.8, "percent_of_heat_capacity_that_carries_half_the_heat": 0.38}, "frequency_below_which_heat_is_carried_cm-1": {"50%": 66, "90%": 182}, "percent_of_heat_by_frequency_cm-1": {"0 to 25": 8, "25 to 50": 28, "50 to 75": 24, "75 to 100": 19, "100 to 125": 8, "125 to 150": 1, "150 to 175": 1, "175 to 200": 3, "200 to 225": 3, "225 to 250": 1, "over 250": 5}, "percent_of_heat_by_branch": {"1": 28, "2": 27, "3": 32, "4": 1, "5": 1, "6": 1, "7 to 30": 10}, "modes_that_carry_the_most_heat": [{"branch": 3, "at": "q = (1/11, 0, 0)", "equivalent_wavevectors": 6, "frequency_cm-1": 46, "speed_km_per_s": 6.5, "lifetime_ps": 21, "percent_of_heat": 9.1}, {"branch": 3, "at": "q = (0, 0, 1/3)", "equivalent_wavevectors": 2, "frequency_cm-1": 51, "speed_km_per_s": 6.3, "lifetime_ps": 30, "percent_of_heat": 5.5}, {"branch": 1, "at": "q = (1/11, 0, 0)", "equivalent_wavevectors": 6, "frequency_cm-1": 24, "speed_km_per_s": 3.4, "lifetime_ps": 40, "percent_of_heat": 4.9}, {"branch": 1, "at": "q = (0, 1/11, 1/3)", "equivalent_wavevectors": 6, "frequency_cm-1": 35, "speed_km_per_s": 3.3, "lifetime_ps": 30, "percent_of_heat": 3.4}, {"branch": 2, "at": "q = (0, 1/11, 1/3)", "equivalent_wavevectors": 6, "frequency_cm-1": 37, "speed_km_per_s": 3.3, "lifetime_ps": 29, "percent_of_heat": 3.3}, {"branch": 2, "at": "q = (1/11, 0, 0)", "equivalent_wavevectors": 6, "frequency_cm-1": 24, "speed_km_per_s": 3.5, "lifetime_ps": 22, "percent_of_heat": 2.8}, {"branch": 3, "at": "q = (1/11, 0, 1/3)", "equivalent_wavevectors": 6, "frequency_cm-1": 68, "speed_km_per_s": 6.2, "lifetime_ps": 7.1, "percent_of_heat": 2.8}, {"branch": 3, "at": "q = (1/11, 1/11, 0)", "equivalent_wavevectors": 6, "frequency_cm-1": 78, "speed_km_per_s": 6.0, "lifetime_ps": 7.1, "percent_of_heat": 2.2}], "heat_capacity_weighted_anharmonic_linewidth_percent_of_frequency": 4.4, "cubic_forces_at_classical_thermal_displacements_percent_of_harmonic": 22, "four_phonon_percent_of_heat_carrying_phonons_scattering": 8, "tunnelling_percent_of_conductivity": 13}, "structure": {"cell": {"a": 5.096, "c": 13.963}, "sites": [["Ni", "3a", 0, 0, 0], ["Ni", "3a", 0, 0, 0.4995], ["Fe", "3a", 0, 0, 0.7064], ["Ta", "3a", 0, 0, 0.2026], ["O", "9b", 0.032, 0.347, 0.2675], ["O", "9b", 0.0367, 0.6797, 0.769]], "relaxed_in": "r²SCAN+U (U = 2.4 eV on Ni and 2.5 eV on Fe)", "starting_structure": "a calculated one from the Alexandria database"}, "ground_state": {"method": "r²SCAN+U", "program": "dft", "energy_above_hull_meV_per_atom": 32, "magnetic_order": "antiferromagnetic"}, "notes_on_the_results": {"notes": ["The conductivity would be 7% higher without four-phonon scattering, and unchanged in the relaxation-time approximation.", "Our own correction for the longest sound waves, which phono3py's mesh samples poorly, gives 14% of the conductivity.", "The grains' walls are taken to scatter every phonon. The conductivity in grains includes 0.54 W/(m K) of tunnelling, which was calculated again with the walls' scattering added to the modes' widths. The values by axis within one grain include tunnelling.", "Tunnelling isn't calculated again for the mean values without four-phonon scattering and with one isotope of each element, but is held at 0.53 W/(m K).", "By the fitted force constants, the lowest optical mode at Γ is 159 cm⁻¹, moving the atoms mostly along c, with 60% of its kinetic energy on Ni (58% on Ni2) and 33% on Ta; and the lowest mode of the waves that double the cell, at q = (0, 1/2, 1), is 99 cm⁻¹, with 67% of its kinetic energy on Ta and 14% on Ni. A mode can be low because its atoms are heavy, so these shares needn't show which atom is held most loosely.", "At 600 K its phonons are strongly damped. Heat then also shifts their frequencies, which is left out, and can change the value by a third or more.", "A separate calculation of its harmonic spectrum, by frozen waves, found no imaginary mode at its own wavevectors."]}, "run_times": {"this_property": ["Drawing of randomly displaced supercells: 2 s on 4 vCPUs (AMD EPYC).", "r²SCAN+U single point, 74 runs (spin-polarised): from 16 s (60 atoms, 6 k-points) to 67 s (100 atoms, 2×2×2 k-mesh) on 16 vCPUs (AMD EPYC), summing to 42 min.", "PBEsol+U single point (20 atoms, 49 k-points, spin-polarised): 14 s on 4 vCPUs (AMD EPYC).", "PBEsol+U single point (20 atoms, 242 k-points, spin-polarised): 14 s on 16 vCPUs (AMD EPYC).", "PBEsol+U relaxation (20 atoms, 49 k-points, spin-polarised, 5 steps): 8 s on 16 vCPUs (AMD EPYC).", "PBEsol+U single point with band energies, 3 runs (20 atoms, 242 k-points, spin-polarised): from 15 s (bands at 15 k-points) to 21 s (bands at 48 k-points) on 16 vCPUs (AMD EPYC), summing to 53 s.", "PBEsol+U DFPT permittivity and Born charges with their ground state (20 atoms, 81 k-points, further k-points of its own for the field's response, spin-polarised): 37 s on 16 vCPUs (AMD EPYC).", "phono3py and FourPhonon, phonon Boltzmann transport with three-phonon scattering and randomly sampled four-phonon processes, after a fit of force constants to given forces (10 atoms, 1,089 three-phonon q-points): 5.0 min on 16 vCPUs (AMD EPYC).", "Together these used 13 vCPU-hours."]}}